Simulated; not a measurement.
{"formula": "Rb3Hg2NiCl9", "space_group": "P-3m1", "property": "Bader charges", "method": {"name": "r²SCAN+U+rVV10 (U = 2.4 eV on Ni), with Bader's analysis of the density", "program": "our DFT code", "known_error": "In our tests on over 100 crystals, our DFT code's and VASP's mean charges of an element differed by 0.01 e in the median, and by about 0.3 e at most, in perchlorates, where our DFT code's match a calculation with all the electrons."}, "notes": ["A Bader charge is not an oxidation state: in a salt it's usually smaller, and in an alloy it also counts how the atoms share the space.", "Our own script averages the atoms' charges, and gives any maximum of the density on a bond between two like atoms of a non-metal or metalloid to those atoms.", "The values leave out spin–orbit coupling.", "The remaining notes are on the crystal's structure and ground state.", "In our tests on five chlorides and bromides, the gap in r²SCAN with a U was up to 1.5 eV too narrow.", "r²SCAN+U+rVV10 can choose the wrong magnetic order, or give one to a crystal that really has none."], "caution": "The crystal's structure or ground state is in some doubt; see the notes after the results.", "values": {"mean_charges_e": {"Rb": 0.89, "Hg": 0.97, "Ni": 1.18, "Cl": -0.64}, "mean_basin_volumes_Å3": {"Rb": 28.7, "Hg": 18.6, "Ni": 10.2, "Cl": 29.5}}, "structure": {"cell": {"a": 7.217, "c": 8.848}, "sites": [["Rb", "1a", 0, 0, 0], ["Rb", "2d", "1/3", "2/3", 0.3336], ["Hg", "2d", "1/3", "2/3", 0.8204], ["Ni", "1b", 0, 0, 0.5], ["Cl", "3e", 0.5, 0, 0], ["Cl", "6i", 0.1578, 0.8422, 0.6565]], "relaxed_in": "r²SCAN+U+rVV10 (U = 2.4 eV on Ni)", "starting_structure": "a calculated one from the Alexandria database"}, "ground_state": {"method": "r²SCAN+U+rVV10", "program": "our DFT code", "energy_above_hull_meV_per_atom": 45, "magnetic_order": "antiferromagnetic"}, "notes_on_the_results": {"notes": ["The remaining notes are on the crystal's structure and ground state.", "A non-collinear magnetic order, of which none was calculated, is likely to be lower."]}, "run_times": {"this_property": ["Our DFT code, r²SCAN+U+rVV10 single point with Bader charges (30 atoms, 72 k-points, spin-polarised): 2.5 min on 16 vCPUs (Intel Xeon)."]}}